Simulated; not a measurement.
{"formula": "Zn2Mn(PO4)2", "space_group": "P2_1/c", "property": "refractive index and optical absorption", "method": {"name": "r²SCAN+U by independent particles, moved to HSE06's gap, without excitons, local fields, phonons or spin–orbit coupling", "program": "dft", "known_error": "We have no test on magnets, and in our tests on 54 other crystals with direct gaps over 1.2 eV, it missed the refractive index measured below the gap by 3% on average."}, "notes": ["In a magnet one shift for all transitions is crude, and those within an ion's own shell, which colour many such crystals, are missing.", "The onsets share the error of HSE06's gap. We have no test on such salts of divalent manganese, and in our tests on ten ionic halides without moments, to which it gave 4 to 6 eV, HSE06 was 1.1 to 2.6 eV narrower than the measured band gap.", "The remaining notes are on the crystal's structure and ground state.", "In our tests on oxides of divalent Mn or Ni, the gap in r²SCAN with a U was mostly too narrow, by up to 1.8 eV.", "r²SCAN+U can choose the wrong magnetic order, or give one to a crystal that really has none."], "values": {"refractive_index_at_long_wavelengths": 1.64, "electronic_permittivity": 2.7, "refractive_index_at_589_nm": 1.66, "refractive_index_at_589_nm_by_polarisation": {"at 59° from c": 1.64, "along b": 1.67, "at 29° from a": 1.67}, "birefringence_at_long_wavelengths": 0.035, "birefringence_at_589_nm": 0.037, "abbe_number": 64, "onset_of_direct_absorption_at_1_per_μm_eV": 6.0, "onset_above_band_gap_eV": 1.57, "onset_of_direct_absorption_at_10_per_μm_eV": 7.03, "direct_absorption_at_589_nm_per_μm": 0, "efficiency_of_an_ideal_solar_cell_0.5_μm_thick_by_direct_absorption_percent": 0.0}, "structure": {"cell": {"a": 5.058, "b": 8.61, "c": 8.758, "beta": 120.45}, "sites": [["Zn", "4e", 0.0442, 0.134, 0.6208], ["Mn", "2a", 0, 0, 0], ["P", "4e", 0.3342, 0.6949, 0.3011], ["O", "4e", 0.1759, 0.6433, 0.7461], ["O", "4e", 0.1804, 0.5835, 0.1396], ["O", "4e", 0.2886, 0.6365, 0.45], ["O", "4e", 0.3231, 0.2038, 0.1392]], "relaxed_in": "r²SCAN+U (U = 1.7 eV on Mn)", "starting_structure": "a guess, made by putting other elements into another crystal's structure, and relaxing or resizing it with learned potentials"}, "ground_state": {"method": "r²SCAN+U", "program": "dft", "energy_above_hull_meV_per_atom": 0, "magnetic_order": "antiferromagnetic"}, "notes_on_the_results": {"notes": ["Every transition is moved up by 1.15 eV, which makes the least direct gap 4.47 eV, as in HSE06. The band gap in HSE06 is 4.43 eV, and without phonons nothing is absorbed between the two.", "The transition across r²SCAN+U's least direct gap, at Γ, is forbidden or nearly so: its Kane energy 2|p|²/m is under 0.01 eV. The first transition at that point whose mean Kane energy is 1 eV or more lies 2.43 eV higher.", "Direct absorption that is under 1 per μm, but can still matter in a thick piece, begins at the least direct gap of 4.47 eV.", "Some polarisation reaches 1 per μm at 5.93 eV, and at 6.12 eV all of them do, a spread of 0.19 eV. The first polarisation lies at 11° from a and the last perpendicular to the ab plane, 79° apart."]}, "run_times": {"this_property": ["HSE06 single point with band energies (26 atoms, 20 k-points, bands at 7 k-points, spin-polarised): 70 s on 16 vCPUs (AMD EPYC).", "r²SCAN+U single point with independent-particle optics, 2 runs (26 atoms, 120 k-points, spin-polarised): 52 s (1 k-point for the optics, 50 empty bands) and 33 min (83 empty bands) on 16 vCPUs (AMD EPYC).", "Together these used 9.4 vCPU-hours."]}}